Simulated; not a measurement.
{"formula": "ScAg6Zn5", "space_group": "Cmmm", "property": "Bader charges", "method": {"name": "r²SCAN, with Bader's analysis of the density", "program": "our DFT code", "known_error": "In our tests on over 100 crystals, our DFT code's and VASP's mean charges of an element differed by 0.01 e in the median, and by about 0.3 e at most, in perchlorates, where our DFT code's match a calculation with all the electrons."}, "notes": ["Sites are numbered by element in the order of the structure's list, and are given only where an element's atoms differ by 0.05 e or more.", "A Bader charge is not an oxidation state: in a salt it's usually smaller, and in an alloy it also counts how the atoms share the space.", "Our own script averages the atoms' charges, and gives any maximum of the density on a bond between two like atoms of a non-metal or metalloid to those atoms.", "Electrons between the atoms, as in an electride, count as an atom's unless the density has a maximum there."], "structure": {"cell": {"a": 4.32, "b": 12.766, "c": 7.051}, "sites": [["Sc", "2a", 0, 0, 0], ["Ag", "4l", 0, 0.5, 0.2605], ["Ag", "8n", 0, 0.1702, 0.2624], ["Zn", "2d", 0, 0, 0.5], ["Zn", "4i", 0, 0.331, 0], ["Zn", "4j", 0, 0.3381, 0.5]], "relaxed_in": "r²SCAN", "starting_structure": "a calculated one from the Alexandria database"}, "values": {"mean_charges_e": {"Sc": 1.57, "Ag": -0.43, "Zn": 0.2}, "charges_of_unlike_sites_e": {"Ag1": -0.52, "Ag2": -0.39, "Zn1": 0.23, "Zn2": 0.09, "Zn3": 0.31}, "mean_basin_volumes_Å3": {"Sc": 11.0, "Ag": 18.9, "Zn": 14.0}}, "ground_state": {"method": "r²SCAN", "program": "our DFT code", "energy_above_hull_meV_per_atom": 70, "magnetic_order": "none"}, "notes_on_the_results": {"notes": ["The remaining notes are on the crystal's structure and ground state.", "The crystal's relaxation began in space group P2/m with 12 atoms in the primitive cell, and ended within 0.03 Å of the higher symmetry of space group Cmmm."]}, "run_times": {"this_property": ["Our DFT code, r²SCAN single point with Bader charges (12 atoms, 480 k-points): 15 s on 16 vCPUs (AMD EPYC)."]}}